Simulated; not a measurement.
{"formula": "C16H34N6O4S2", "space_group": "P-1", "property": "band gap", "method": {"name": "HSE06, without phonons or spin–orbit coupling, but for the values that name the coupling", "program": "dft", "known_error": "In our tests on crystals of molecules or rare-gas atoms, HSE06's gap was 2 to 4.6 eV narrower than our G₀W₀'s and 3.8 narrower than one measured band gap, though 0.3 above one edge of absorption."}, "notes": ["Coordinates of k are in the reciprocal axes of the conventional cell."], "structure": {"cell": {"a": 7.476, "b": 8.329, "c": 9.864, "alpha": 117.21, "beta": 97.56, "gamma": 99.93}, "sites": [["C", "2i", 0.0599, 0.1992, 0.4642], ["C", "2i", 0.0784, 0.6993, 0.9153], ["C", "2i", 0.2159, 0.8497, 0.0624], ["C", "2i", 0.2524, 0.7795, 0.5813], ["C", "2i", 0.2525, 0.2963, 0.4698], ["C", "2i", 0.255, 0.5827, 0.4693], ["C", "2i", 0.262, 0.8093, 0.1932], ["C", "2i", 0.3322, 0.2151, 0.9782], ["H", "2i", 0.03, 0.2468, 0.1224], ["H", "2i", 0.0409, 0.2586, 0.5843], ["H", "2i", 0.0474, 0.0493, 0.4181], ["H", "2i", 0.0113, 0.5858, 0.9328], ["H", "2i", 0.1189, 0.5078, 0.3852], ["H", "2i", 0.148, 0.642, 0.8191], ["H", "2i", 0.1336, 0.7788, 0.2293], ["H", "2i", 0.1665, 0.9484, 0.8544], ["H", "2i", 0.2695, 0.8689, 0.5274], ["H", "2i", 0.2739, 0.2534, 0.3515], ["H", "2i", 0.3143, 0.6841, 0.1521], ["H", "2i", 0.3523, 0.2527, 0.5289], ["H", "2i", 0.363, 0.5816, 0.4037], ["H", "2i", 0.3677, 0.8414, 0.6858], ["H", "2i", 0.3674, 0.9256, 0.2926], ["H", "2i", 0.4737, 0.5371, 0.8772], ["H", "2i", 0.494, 0.307, 0.1962], ["O", "2i", 0.0823, 0.7788, 0.6325], ["O", "2i", 0.2921, 0.4945, 0.5603], ["N", "2i", 0.2523, 0.0468, 0.9618], ["N", "2i", 0.2976, 0.0114, 0.0832], ["N", "2i", 0.4542, 0.3406, 0.1127], ["S", "2i", 0.2691, 0.2602, 0.8302]], "relaxed_in": "r²SCAN+rVV10", "starting_structure": "a measured one from the Crystallography Open Database"}, "values": {"band_gap_eV": 4.16, "gap_type": "direct", "valence_top_at": "zone-boundary point k = (0, 0.5, −0.5)", "conduction_bottom_at": "zone-boundary point k = (0, 0.5, −0.5)", "least_direct_gap_eV": 4.16, "band_gap_with_spin_orbit_eV": 4.16}, "ground_state": {"method": "r²SCAN+rVV10", "program": "dft", "energy_above_hull_meV_per_atom": 197, "band_gap_eV": 3.32, "magnetic_order": "none"}, "notes_on_the_results": {"notes": ["The valence bands are as high at the zone-boundary point k = (0, 0.5, 0), to within 0.01 eV.", "Spin–orbit coupling doesn't change the gap in r²SCAN on this structure, and so is taken not to change HSE06's.", "The remaining notes are on the crystal's structure and ground state.", "Its volume ends 7% smaller than in the measured structure from which it began. The calculation leaves out thermal and zero-point expansion."]}, "run_times": {"this_property": ["HSE06 single point with band energies (62 atoms, 12 k-points, bands at 6 k-points): 26 s on 16 vCPUs (AMD EPYC).", "r²SCAN single point, 2 runs (62 atoms): 7 s (3×3×3 k-mesh) and 18 s (96 k-points) on 16 vCPUs (AMD EPYC).", "r²SCAN single point with band energies, 2 runs (62 atoms, 3×3×3 k-mesh): 14 s (bands at 14 k-points) and 23 s (bands at 88 k-points) on 16 vCPUs.", "r²SCAN+SOC single point with band energies (62 atoms, 3×3×3 k-mesh, with a search for the band edges over many further k-points): 23 s on 16 vCPUs (AMD EPYC).", "Together these used 30 vCPU-minutes.", "Of these, the runs added for a study of the band edges with spin–orbit coupling (methods run: r²SCAN, r²SCAN+SOC) used 23 vCPU-minutes.", "A calculation may also rest on runs that weren't added for it."]}}